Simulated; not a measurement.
{"what": "The least recoil energy that knocks GeCl off a surface, as in sputtering and in the ion step of plasma atomic layer etching", "surface": "Si₀.₅Ge₀.₅(100)-(2×1), with one Cl on each dimer atom", "kick": "It's given to the group GeCl, led by its Ge, 25° from the outward normal, towards one azimuth that was drawn at random from those with no atom straight ahead. All its atoms get the same velocity, whereas a real collision usually hits one. Of a recoil of the Ge alone, only 67% would be the motion of the group as a whole, so its threshold could be quite different.", "series": "Other records change the material, its ending, the modifier, its coverage, the kicked atoms or the angle.", "method": "Born–Oppenheimer molecular dynamics in plane-wave PAW DFT, with r²SCAN in VASP, a cutoff of 400 eV and no dipole correction. It has a shifted 2×2 mesh, Gaussian smearing of 0.08 eV, whose free energy it follows, and the PAW files Cl, Ge, H and Si.", "search": "The kicked atoms are given one common velocity, and the rest start still, at 0 K. Velocity Verlet moves them on VASP's forces, with no thermostat and a time step that keeps each move under about 0.1 Å. As bonds stretch, the electrons are solved again from spin-polarised starts, and a lower state is taken. A trial near the threshold then goes back to about where that state became the lower. The energy that it still gains is added to the outward motion of the kicked atoms and their ligands. A trial ends once the leading atom has turned back, or has come clear, with whatever it carries, by 2.5 Å more than the covalent radii's sum and at least 4 Å, or by 0.8 Å less once it's over the whole slab and pulled by under 0.2 eV/Å. One that does neither in 1.6 ps or 700 steps, or that nears the slab's next image, counts as not leaving. One that is clear counts as leaving if it has energy to spare. That is its kinetic energy along the normal, less the binding that remains and the numerical drift of the total energy, of which a hot molecule, or one with atoms that weren't kicked, is charged only its rise's share. The binding comes from the slab and the fragment calculated apart, each neutral and as it stands. Kicks are tried until one that takes it off and one that doesn't lie within 6%. That assumes that a stronger kick never does less, which can fail where the atom runs into others or can take them with it. Where that seemed likely, a weaker kick was tried too.", "limits": "This is one site and one direction, and counts only the first flight. What leaves is taken to be neutral, and the electrons stay in their lowest state that was found. Their total spin is free to change, which a real flight may be too quick for, and would then cost more. There are no vibrations, which would spread the threshold, and no spin–orbit coupling, which would lower it for a heavy open-shell atom. It isn't the ion energy at which sputtering begins, since an ion passes on only part of its energy, and that has to be turned outwards.", "check_against_measurements": "Three thresholds in r²SCAN were checked against electron-beam damage. A threshold's largest part is the energy to free an atom, which was checked by 24 elements' cohesive energies, without zero-point or spin–orbit terms. In r²SCAN those are a mean of 0.36 eV (6%) off, and the differences between elements 0.51 eV (25%), of which 94% have the right sign. The three thresholds meet the marks that were set beforehand, and those differences miss theirs, of 20%. Neither check has a surface of this sort, so it's unchecked.", "slab": "Cl₈Ge₂₈H₁₆Si₂₈, over 122 Å². The slab was cut from the bulk crystal, with 7 atomic layers and an H-capped back. The lowest 2 layers and their H are held. The alloy is one random arrangement, with each layer half Ge and every dimer Si–Ge, whereas Ge gathers at a real face. Its lattice is r²SCAN+rVV10's, from our DFT code. Its free atoms were relaxed in r²SCAN in VASP, to a largest force of 0.04 eV/Å.", "threshold_in_r²SCAN": {"eV": 6.84, "between_eV": [6.784, 7.157], "found": "where the spare energy vanishes, by interpolation", "the_Ge_leaves_just_above_it_as": "GeCl", "ratio_to_the_frozen_removal_energy": 1.35}, "the_kicked_atoms": {"about": "In r²SCAN, before the kick. Bonds are judged by distance, up to 1.25 times the covalent radii's sum, but none is counted between a compound's cations, and only one for an H on a non-metal. Bader's charges scatter by about 0.1 e between like atoms, and divide a bond between the host's own atoms unreliably.", "kicked_mass_Da": 108.1, "depth_of_the_Ge_under_the_highest_atom_Å": 2.05, "bonds_to_the_rest_Å": {"Ge–Ge": [2.44, 2.45], "Ge–Si": [2.47]}, "bonds_within_the_group_Å": {"Ge–Cl": [2.17]}, "Bader_charges_e": {"the_kicked_Ge": 0.4, "the_whole_group": -0.11, "mean_of_the_atoms_that_hold_it": {"Ge": -0.2, "Si": 0.89}}, "the_slab's_gap_on_these_k_points_eV": 1.51}, "frozen_removal_energy": {"about": "The energy to take the kicked atoms far away with every atom frozen, theirs and the slab's, as single points on the r²SCAN structure. The slab and the free atoms are each neutral, and each the lowest that a few starting spins led to. The other methods start from r²SCAN's electronic states, and only rVV10 has long-range dispersion. Nothing relaxes, so it's more than a desorption energy.", "eV": {"r²SCAN": 5.07, "r²SCAN+rVV10": 5.34, "PBEsol": 5.0, "RPBE": 4.05, "HSE06": 5.11}, "the_methods": "agree that it costs energy", "spread_eV": 1.29, "spread_%_of_r²SCAN's": 25.5, "moments_in_r²SCAN_μB": {"free GeCl": 1, "the slab that is left": 1.0}}, "trials_in_r²SCAN": [{"kick_eV": 6.784, "outcome": "GeCl comes clear, but would fall back", "after_fs": 413, "steps_calculated": 110, "highest_rise_of_the_group's_centre_Å": 4.98, "kinetic_energy_along_the_normal_eV": 0.18, "binding_that_remains_eV": 0.22, "spare_eV": -0.06, "gained_by_changes_of_spin_state_eV": 0.03, "drift_of_the_total_energy_%_of_the_kick": 0.7}, {"kick_eV": 7.157, "outcome": "GeCl leaves", "after_fs": 344, "steps_calculated": 95, "highest_rise_of_the_group's_centre_Å": 5.29, "kinetic_energy_along_the_normal_eV": 0.6, "binding_that_remains_eV": 0.21, "spare_eV": 0.35, "gained_by_changes_of_spin_state_eV": 0.03, "drift_of_the_total_energy_%_of_the_kick": 1.1}, {"kick_eV": 8.161, "outcome": "GeCl leaves", "after_fs": 251, "steps_calculated": 74, "highest_rise_of_the_group's_centre_Å": 5.25, "kinetic_energy_along_the_normal_eV": 1.57, "binding_that_remains_eV": 0.17, "spare_eV": 1.34, "gained_by_changes_of_spin_state_eV": 0.04, "drift_of_the_total_energy_%_of_the_kick": 1.0}], "the_slowest_flight_that_left": {"about": "In r²SCAN, after the kick of 7.157 eV. The rise, the kinetic energy and the pull are along the normal, for the centre of mass of the kicked atoms with any ligands that hung on them, less any that have broken away. Their moment is that within the PAW spheres, which hold only part of it.", "columns": ["fs", "rise_Å", "kinetic_energy_eV", "the_cell's_potential_energy_eV", "pull_back_eV_per_Å", "moment_μB"], "rows": [[17.99, 0.57, 4.97, 1.07, 2.91, 0.0], [34.51, 1.02, 3.47, 2.64, 3.49, 0.0], [57.57, 1.53, 2.24, 3.88, 1.43, 0.06], [85.19, 2.04, 1.73, 4.45, 0.82, 0.03], [113.01, 2.51, 1.39, 4.88, 0.64, 0.0], [148.78, 3.04, 1.09, 5.18, 0.47, 0.21], [184.56, 3.51, 0.89, 5.21, 0.33, 0.24], [228.28, 4.04, 0.75, 5.28, 0.23, 0.29], [272.0, 4.53, 0.68, 5.34, 0.1, 0.3], [315.72, 5.0, 0.63, 5.37, 0.1, 0.35]], "hardest_pull_eV_per_Å": 3.5, "at_a_rise_of_Å": 0.95, "as_GeCl_comes_clear": {"angle_from_the_normal_deg": 40, "kinetic_energy_of_its_sideways_motion_eV": 0.44, "kinetic_energy_of_its_rotation_and_vibration_eV": 0.12, "kinetic_energy_of_the_slab_eV": 0.76, "largest_move_of_an_atom_of_the_slab_Å": 1.13}}, "tests_of_the_method": {"The frozen removal energy in r²SCAN on a Γ-centred 3×3 mesh": {"eV": 5.07, "difference_eV": 0.0, "difference_%": 0.0}}, "structure": {"about": "In Å, with atoms counted from 0.", "cell": [[11.067, 0.0, 0.0], [0.0, 11.067, 0.0], [0.0, 0.0, 25.2]], "symbols": ["Si", "Si", "Ge", "Si", "Ge", "Si", "Ge", "Ge", "Ge", "Si", "Ge", "Si", "Si", "Si", "Ge", "Ge", "Si", "Ge", "Ge", "Si", "Ge", "Si", "Si", "Ge", "Si", "Ge", "Si", "Ge", "Si", "Ge", "Ge", "Si", "Ge", "Si", "Si", "Ge", "Si", "Ge", "Ge", "Si", "Ge", "Si", "Si", "Ge", "Ge", "Ge", "Si", "Si", "Si", "Ge", "Si", "Ge", "Si", "Ge", "Si", "Ge", "H", "H", "H", "H", "H", "H", "H", "H", "H", "H", "H", "H", "H", "H", "H", "H", "Cl", "Cl", "Cl", "Cl", "Cl", "Cl", "Cl", "Cl"], "positions": [[8.3, 5.533, 2.954], [0.0, 8.3, 2.954], [8.3, 0.0, 2.954], [0.0, 2.767, 2.954], [2.767, 5.533, 2.954], [5.533, 8.3, 2.954], [2.767, 0.0, 2.954], [5.533, 2.767, 2.954], [9.683, 4.15, 4.337], [1.383, 6.917, 4.337], [9.683, 9.683, 4.337], [1.383, 1.383, 4.337], [4.15, 4.15, 4.337], [6.917, 6.917, 4.337], [4.15, 9.683, 4.337], [6.917, 1.383, 4.337], [0.048, 5.514, 5.697], [2.753, 8.28, 5.735], [0.002, 0.044, 5.757], [2.724, 2.806, 5.667], [5.536, 5.533, 5.717], [8.258, 8.3, 5.681], [5.546, 11.048, 5.709], [8.331, 2.743, 5.78], [1.365, 4.125, 7.12], [4.163, 6.923, 7.209], [1.401, 9.703, 7.06], [4.114, 1.383, 6.987], [6.938, 4.165, 7.062], [9.659, 6.897, 6.987], [6.904, 9.665, 7.156], [9.715, 1.402, 7.216], [2.729, 5.492, 8.589], [5.537, 8.306, 8.631], [2.768, 11.055, 8.376], [5.537, 2.774, 8.367], [8.278, 5.54, 8.375], [11.054, 8.321, 8.365], [8.338, 11.06, 8.613], [0.035, 2.765, 8.564], [4.219, 4.099, 9.932], [6.969, 6.846, 9.847], [4.104, 9.768, 9.846], [6.834, 1.415, 9.926], [9.654, 4.227, 9.862], [1.295, 6.963, 9.918], [9.774, 9.629, 9.896], [1.434, 1.296, 9.824], [6.038, 5.096, 11.123], [8.815, 7.779, 11.086], [5.014, 0.444, 11.127], [7.759, 3.326, 11.128], [10.549, 6.035, 11.148], [2.246, 8.88, 11.09], [0.48, 10.609, 11.078], [3.271, 2.182, 11.109], [7.489, 4.716, 2.039], [9.122, 6.337, 2.039], [0.82, 9.111, 2.042], [10.248, 7.492, 2.04], [7.464, 10.232, 2.009], [9.13, 0.837, 2.006], [10.255, 1.961, 2.027], [0.814, 3.578, 2.035], [3.593, 6.368, 2.0], [1.926, 4.693, 2.019], [6.348, 9.117, 2.04], [4.722, 7.494, 2.027], [1.931, 10.231, 2.012], [3.596, 0.844, 2.008], [6.37, 3.603, 2.013], [4.704, 1.918, 2.013], [5.554, 5.623, 13.038], [8.259, 8.315, 13.113], [5.497, 11.002, 13.046], [8.271, 2.845, 13.179], [11.012, 5.539, 13.074], [2.754, 8.396, 13.142], [11.05, 0.068, 12.993], [2.718, 2.684, 13.144]], "held_atoms": [0, 1, 2, 3, 4, 5, 6, 7, 8, 9, 10, 11, 12, 13, 14, 15, 56, 57, 58, 59, 60, 61, 62, 63, 64, 65, 66, 67, 68, 69, 70, 71], "kicked_atoms": [51, 75], "direction_of_the_kick": [0.103, -0.41, 0.906], "moves_of_over_0.2_Å_by_the_end_of_the_trial_at_7.157_eV": {"Si 34": [0.14, -0.06, 0.15], "Ge 40": [-0.13, -0.1, -0.12], "Si 42": [0.21, 0.0, 0.18], "Ge 43": [0.33, 0.27, 0.06], "Ge 44": [-0.21, -0.15, -0.04], "Ge 45": [0.03, -0.14, 0.24], "Si 48": [-0.28, 0.22, -0.17], "Si 50": [0.32, 0.15, 0.01], "Ge 51": [0.14, -3.22, 5.29], "Si 52": [-0.13, -0.21, 0.11], "Ge 53": [0.08, 0.05, 0.23], "Cl 72": [-0.58, 0.82, -0.53], "Cl 73": [0.06, -0.16, 0.11], "Cl 74": [0.26, 0.17, 0.04], "Cl 75": [-0.88, -2.94, 5.31], "Cl 76": [-0.28, -0.45, 0.1], "Cl 77": [-0.32, 0.28, 0.32], "Cl 79": [0.17, -0.19, 0.19]}}, "run_times": ["r²SCAN relaxation in VASP (80 atoms): 343 s on 32 vCPUs (AMD EPYC).", "single point in VASP (r²SCAN), 7 runs (78 to 80 atoms): 155 to 3,953 s each on 32 vCPUs (AMD EPYC, Intel Xeon).", "single points of a free atom or molecule in VASP, in several spin states (r²SCAN), 4 runs (2 atoms): 54 to 59 s each on 16 vCPUs (AMD EPYC, Intel Xeon).", "a leg of a r²SCAN trajectory in VASP, 9 runs (80 atoms): 1,763 to 5,236 s each on 32 vCPUs (AMD EPYC, Intel Xeon).", "single points in VASP (r²SCAN, r²SCAN+rVV10, PBEsol, RPBE), 2 runs (78 to 80 atoms): 172 to 485 s each on 32 vCPUs (AMD EPYC).", "single points of a free atom or molecule in VASP, in several spin states (r²SCAN, r²SCAN+rVV10, PBEsol, RPBE) (2 atoms): 132 s on 16 vCPUs (AMD EPYC).", "r²SCAN single point in VASP, with Bader's charges by critic2 (80 atoms): 169 s on 32 vCPUs (AMD EPYC).", "single points in VASP (r²SCAN, HSE06), 2 runs (78 to 80 atoms): 999 to 1,755 s each on 32 vCPUs (AMD EPYC).", "single points of a free atom or molecule in VASP, in several spin states (r²SCAN, HSE06) (2 atoms): 117 s on 16 vCPUs (AMD EPYC)."]}